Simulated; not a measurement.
{"formula": "ZnNiF4", "space_group": "P-1", "property": "refractive index and optical absorption", "method": {"name": "r²SCAN+U by independent particles, moved to HSE06's gap, without excitons, local fields, phonons or spin–orbit coupling", "program": "dft", "known_error": "We have no test on magnets, and in our tests on 54 other crystals with direct gaps over 1.2 eV, it missed the refractive index measured below the gap by 3% on average."}, "notes": ["In a magnet one shift for all transitions is crude, and those within an ion's own shell, which colour many such crystals, are missing.", "The onsets share the error of HSE06's gap. In our tests on 44 magnetic insulators of 3d metals, HSE06 missed the measured gap, mostly an edge of absorption, by 0.7 eV on average, and was usually too wide.", "The remaining notes are on the crystal's structure and ground state.", "In our tests on five chlorides and bromides, the gap in r²SCAN with a U was up to 1.5 eV too narrow. We have tested no fluoride, whose gap may be several eV too narrow.", "r²SCAN+U can choose the wrong magnetic order, or give one to a crystal that really has none."], "values": {"refractive_index_at_long_wavelengths": 1.55, "electronic_permittivity": 2.4, "refractive_index_at_589_nm": 1.56, "refractive_index_at_589_nm_by_polarisation": {"at 27° from b": 1.54, "at 35° from a": 1.56, "at 14° from c": 1.58}, "birefringence_at_long_wavelengths": 0.039, "birefringence_at_589_nm": 0.04, "abbe_number": 67, "onset_of_direct_absorption_at_1_per_μm_eV": 5.73, "onset_above_band_gap_eV": 0.28, "onset_of_direct_absorption_at_10_per_μm_eV": 6.9, "direct_absorption_at_589_nm_per_μm": 0, "efficiency_of_an_ideal_solar_cell_0.5_μm_thick_by_direct_absorption_percent": 0.0}, "structure": {"cell": {"a": 4.914, "b": 5.459, "c": 5.611, "alpha": 71.86, "beta": 71.67, "gamma": 90.05}, "sites": [["Zn", "2i", 0.2469, 0.682, 0.5204], ["Ni", "1a", 0, 0, 0], ["Ni", "1e", 0.5, 0.5, 0], ["F", "2i", 0.1754, 0.4412, 0.3162], ["F", "2i", 0.1882, 0.9725, 0.2565], ["F", "2i", 0.2881, 0.786, 0.8165], ["F", "2i", 0.331, 0.3274, 0.7678]], "relaxed_in": "r²SCAN+U (U = 2.4 eV on Ni)", "starting_structure": "a calculated one from the Alexandria database"}, "ground_state": {"method": "r²SCAN+U", "program": "dft", "energy_above_hull_meV_per_atom": 93, "magnetic_order": "antiferromagnetic"}, "notes_on_the_results": {"notes": ["Every transition is moved up by 1.19 eV, which makes the least direct gap 5.45 eV, as in HSE06. That is also its band gap.", "The transition across r²SCAN+U's least direct gap is forbidden or nearly so: its Kane energy 2|p|²/m is under 0.01 eV. The first transition at that point whose mean Kane energy is 1 eV or more lies 1.43 eV higher.", "Some polarisation reaches 1 per μm at 5.71 eV, and at 6.29 eV all of them do, a spread of 0.58 eV. The first polarisation lies at 11° from a and the last at 13° from c, 60° apart. In between, the strongest absorption falls back to 0.85 per μm, at 6.04 eV.", "Up to 12 eV, the mean ε₂, smoothed by 0.1 eV, has a peak of 1.4 at 8.7 eV."]}, "run_times": {"this_property": ["HSE06 single point with band energies (24 atoms, 24 k-points, bands at 6 k-points, spin-polarised): 52 s on 16 vCPUs (AMD EPYC).", "r²SCAN+U single point with independent-particle optics (24 atoms, 144 k-points, 199 bands, k·p interpolation between the k-points, spin-polarised): 99 s on 16 vCPUs (AMD EPYC).", "r²SCAN+U single point with independent-particle optics (24 atoms, 144 k-points, 1 k-point for the optics, 59 empty bands, spin-polarised): 70 s on 16 vCPUs (AMD EPYC).", "Together these used 59 vCPU-minutes."]}}